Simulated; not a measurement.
{"formula": "C3H10Cl2N2Pd", "space_group": "Pbcm", "property": "effective masses", "method": {"name": "r²SCAN+rVV10 without spin–orbit coupling or phonons, as the bare bands' conductivity masses, averaged over each edge's carriers at 300 K", "program": "The DFT code and BoltzTraP2 26.3.1", "known_error": "We have no test on crystals of molecules or on the edges of a gap that may lie between d levels, whose masses depend strongly on the functional, and whose real carriers often hop as small polarons."}, "notes": ["A carrier's mass is the harmonic mean over directions.", "The distance to the next band is the least at one k-point, among the states within 0.1 eV of the edge.", "Values are capped at 50 mₑ. A heavier mass is only rough, and the interpolation's noise can make it far too light."], "caution": "Some of these results are doubtful; see the notes after them.", "values": {"electron_mass_mₑ": 2.1, "electron_masses_by_direction_mₑ": {"along c": 1.4, "along a": 1.7, "along b": 8.6}, "electron_density_of_states_mass_mₑ": 2.5, "effective_density_of_conduction_states_at_300_K_per_cm3": 1e+20, "conduction_bottom_at": "Γ", "distance_to_the_next_conduction_band_eV": 0.0, "hole_mass_mₑ": 1.5, "hole_masses_by_direction_mₑ": {"along b": 0.52, "along a": 33, "along c": "over 50"}, "hole_density_of_states_mass_mₑ": 4.9, "effective_density_of_valence_states_at_300_K_per_cm3": 2.7e+20, "valence_top_at": "Γ", "distance_to_the_next_valence_band_eV": 0.0}, "structure": {"cell": {"a": 8.212, "b": 6.907, "c": 12.716}, "sites": [["N", "8e", 0.1749, 0.0882, 0.1321], ["H", "4d", 0.3839, 0.292, 0.25], ["H", "4d", 0.4552, 0.6225, 0.25], ["H", "8e", 0.1333, 0.0073, 0.0705], ["H", "8e", 0.1645, 0.2311, 0.1111], ["H", "8e", 0.3605, 0.6131, 0.6533], ["H", "8e", 0.4177, 0.0965, 0.0825], ["Pd", "4d", 0.007, 0.0653, 0.25], ["C", "4d", 0.4124, 0.137, 0.25], ["C", "8e", 0.3481, 0.044, 0.1504], ["Cl", "8e", 0.1876, 0.5604, 0.1154]], "relaxed_in": "r²SCAN+rVV10", "starting_structure": "a measured one from the Crystallography Open Database"}, "ground_state": {"method": "r²SCAN+rVV10", "program": "dft", "energy_above_hull_meV_per_atom": 131, "magnetic_order": "none"}, "notes_on_the_results": {"notes": ["Holes, whose edge lies at Γ: 0.52 mₑ along b, 33.2 along a and 56 along c, with a harmonic mean of 1.53. Their density-of-states mass, with all bands and valleys, is 4.86 mₑ. At the edge's own wavevector, the next band lies 0.03 eV lower. Among the states within 0.1 eV of the edge, that vertical distance falls to zero.", "The gap of these bands, 1.82 eV, is well under HSE06's with spin–orbit coupling, 3.26, so their edges may be other states than the real ones, or have other shapes.", "The remaining notes are on the crystal's structure and ground state.", "Its volume ends 7% smaller than in the measured structure from which it began. The calculation leaves out thermal and zero-point expansion.", "In our tests on crystals of molecules, so narrow a gap in r²SCAN+rVV10 was typically 25 to 40% narrower than HSE06's."]}, "run_times": {"this_property": ["r²SCAN+rVV10 single point with band energies, 6 runs (72 atoms, 18 k-points): from 13 s (bands at 24 k-points) to 2.9 min (bands at 320 k-points) on 16 vCPUs, summing to 7.9 min.", "BoltzTraP2, band interpolation and Boltzmann transport (72 atoms, 6 bands, 429 irreducible k-points): 12 s on 4 vCPUs (AMD EPYC).", "Together these used 2.1 vCPU-hours."]}}